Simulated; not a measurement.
{"formula": "CsGeI3", "space_group": "R3m", "property": "relaxed structure and ground state", "method": {"name": "MS2", "program": "VASP 6.6.1", "in_general": "The crystal is relaxed with density functional theory in VASP, a plane-wave PAW code, using MS2, a meta-GGA functional, with spin. DFT starts from a learned potential's guess (PET-MAD or PET-OMat) where that lies near the starting structure, and from the starting structure too where the guess goes far. A few collinear magnetic orders are tried wherever a moment survives, and the relaxation keeps the starting symmetry unless such an order lowers it. All this is at 0 K, for perfectly ordered crystals, without zero-point energy, spin–orbit coupling, a Hubbard U or long-range dispersion forces. VASP gives the energies, forces and stresses, and our own optimiser moves the atoms and the cell, with the stress corrected for the finite cutoff. In our tests, runs on one structure settled in states up to 0.17 eV per atom apart, and volumes were up to 8% too small.", "caveats": ["Spin–orbit coupling, which is left out, may narrow this gap. In our tests on 207 iodides, pooled over methods from PBE and r²SCAN to hybrids and G₀W₀, it took 0.2 eV off the gap in the median, and up to 0.5."]}, "values": {"volume_Å3_per_atom": 42.56, "density_g_per_cm3": 4.57, "formation_energy_eV_per_atom": -0.856, "band_gap_eV": 0.74, "least_direct_gap_eV": 0.74, "magnetic_order": "none"}, "structure": {"cell": {"a": 8.373, "c": 10.517}, "sites": [["Cs", "3a", 0, 0, 0], ["Ge", "3a", 0, 0, 0.4724], ["I", "9b", 0.1646, 0.8354, 0.3372]], "relaxed_in": "MS2", "starting_structure": "a measured one from the Crystallography Open Database", "before_relaxation": {"space_group": "R3m", "cell": {"a": 8.358, "c": 10.61}, "sites": [["Cs", "3a", 0, 0, 0], ["Ge", "3a", 0, 0, 0.4706], ["I", "9b", 0.1639, 0.8361, 0.3391]]}}, "measured": ["Measured at an unlisted temperature: a = 8.358 Å and c = 10.610 Å (Stoumpos et al., Journal of the American Chemical Society, 2015; COD 4123710). The relaxed volume is 0.5% smaller. In the measured cell, the relaxed fractional coordinates put every atom within 0.03 Å of its measured place."], "notes_on_the_results": {"notes": ["Relaxed CsGeI₃: space group R3m, 5 atoms in the primitive cell, 42.56 Å³ per atom, 4.57 g/cm³", "Neighbours: Cs has 12 I (6 at 4.19, 3 at 4.24 and 3 at 4.27 Å) [CsI₁₂ cuboctahedron]. Ge has 6 I (3 at 2.78 and 3 at 3.21 Å). I has 2 Ge at 2.78 and 3.21 Å (170° apart) and 4 Cs (2 at 4.19, 1 at 4.24 and 1 at 4.27 Å).", "Formation energy: −0.856 eV per atom, from bcc Cs (space group Im-3m), Ge (space group Fd-3m) and solid I₂ (space group Cmce).", "Magnetism: no moments survive from a start with parallel spins.", "Band gap (MS2): 0.74 eV, direct, at the zone-boundary point k = (0, 0, 1.5). Spin–orbit coupling, which is left out, may narrow this gap. In our tests on 207 iodides, pooled over methods from PBE and r²SCAN to hybrids and G₀W₀, it took 0.2 eV off the gap in the median, and up to 0.5. Here k is in the reciprocal axes of the conventional cell."]}, "run_times": {"this_calculation": ["VASP, MS2 single point (5 atoms, 3×3×3 k-mesh, spin-polarised, light settings): 2.5 min on 4 vCPUs (AMD EPYC).", "The learned potential PET-OMat, finite-difference Hessian to precondition DFT's relaxation, 4 runs (5 atoms): 8 to 12 s each on 4 vCPUs (AMD EPYC), summing to 40 s.", "VASP, MS2 relaxation, 4 runs (5 atoms): from 4.9 min (54 k-points, 4 steps) to 10 min (32 k-points, 10 steps) on 16 vCPUs, summing to 29 min.", "VASP, MS2 single point with band energies (5 atoms, 54 k-points, bands at 39 k-points): 2.5 min on 16 vCPUs (AMD EPYC).", "Together these used 8.7 vCPU-hours."]}}